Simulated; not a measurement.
{"formula": "ZrTi2PdN", "space_group": "P4/mmm", "property": "optical response and colour of a metal", "method": {"name": "r²SCAN", "program": "dft", "known_error": "In our tests on 21 metals, its reflectance near 633 nm missed the measured one by 4 percentage points in the median, but by 19 to 28 in copper, TiN and AuAl₂, and in an earlier test by 38 in VN."}, "notes": ["The spectrum is that of independent particles, without local fields or spin–orbit coupling. The free electrons' damping isn't calculated, but taken as 0.1 eV. The transitions between bands are smeared by 0.1 eV, and their lifetimes, which would smooth peaks and dips, are left out.", "A reflectance is a flat surface's at normal incidence, and the colour is that of its mirror reflection in daylight. They and ε are means over polarisations. The film is free-standing and has that mean ε, and the sunlight is AM1.5G. The sphere is far smaller than the wavelength, and a value for a range is a mean over photon energy. The dip is the lowest clear local minimum from 390 to 750 nm, and its place is only rough.", "The lowest plasmon is taken as the first energy at which ε₁ rises through zero with an ε₂ under 2, or under 5 if that zero is sharp. The strongest peak of energy loss can lie far higher. Over 8 eV ε₁ often grazes zero, so the plasmon can be many eV wide, and another zero could have counted. Its energy hasn't been tested against measurement."], "structure": {"cell": {"a": 4.106, "c": 4.427}, "sites": [["Zr", "1a", 0, 0, 0], ["Ti", "2e", 0, 0.5, 0.5], ["Pd", "1c", 0.5, 0.5, 0], ["N", "1b", 0, 0, 0.5]], "relaxed_in": "r²SCAN", "starting_structure": "a calculated one from the Alexandria database"}, "values": {"unscreened_plasma_energy_of_free_electrons_eV": 3.42, "least_unscreened_plasma_energy_over_polarisations_eV": 3.37, "polarisation_of_plasmon_and_onset": "none, as they are those of the mean ε", "lowest_plasmon_eV": 13.51, "interband_onset_eV": null, "reflectance_percent": {"450 nm": 52, "550 nm": 49, "633 nm": 48, "650 nm": 49}, "permittivity_at_633_nm": {"ε1": 2.1, "ε2": 16}, "dip_in_reflectance": {"wavelength_nm": 590, "reflectance_percent": 46}, "interband_ε2": {"0.5 eV": 44, "0.75 eV": 32, "1 eV": 26, "1.25 eV": 27, "1.5 eV": 26, "2 eV": 16, "3 eV": 9.9, "5 eV": 7.7}, "colour_CIELAB": {"L*": 76, "a*": -3, "b*": -2, "C*": 4}, "sunlight_absorbed_by_an_opaque_piece_percent": 46, "daylight_through_a_10_nm_film_percent": 25, "width_of_hyperbolic_range_eV": 0.0, "absorption_of_a_small_sphere_in_water_um2_per_um3": {"400 to 700 nm": 17, "700 to 1350 nm": 5.2}, "mean_interband_ε2_from_800_to_2500_nm": 30}, "ground_state": {"method": "r²SCAN", "program": "dft", "energy_above_hull_meV_per_atom": 75, "magnetic_order": "none"}, "notes_on_the_results": {"notes": ["The free electrons' plasma energy is 3.42 eV (3.4 across c and 3.5 along c). The mean ε₁ first rises through zero at 0.82 eV, but with an ε₂ of 31 that is too damped to count as a plasmon. The lowest zero that is sharp, or has little loss, is the plasmon at 13.51 eV.", "Up to 8 eV, the mean ε₂ of the transitions between bands has local peaks of 21 at 2.4 eV and 13 at 4.2 eV. It is already over 1 at 0.3 eV, the lowest energy that is looked at, so no onset is given. A clear window, in which it stays under 1 just above the plasmon, is looked for only where the plasmon lies under 5 eV.", "At 633 nm, by axis, ε is 3.5 + 15i across c and −0.58 + 18i along c. Depending on the polarisation, it reflects 46% across c and 53% along c, a contrast of 7 points.", "Between 0.5 and 5 eV, a small sphere of it in water absorbs with its most prominent peak at 3.00 eV, where its cross-section for each volume is 29 μm² per μm³ and ε is −0.23 + 8.2i for the polarisation that absorbs most. By 5 eV that cross-section has risen further, to 62. The sphere's plasmon needs ε₁ near −3.5 and a small ε₂.", "From 0.66 eV to 0.98 eV, ε₁ is negative for one polarisation and positive for another, and that is the widest of several such stretches. But to count as hyperbolic it has to be larger in size than ε₂ in both, and no such range is 0.05 eV wide. Within that stretch it comes nearest at 0.76 eV, where ε is −8.9 + 41i across c and 10 + 21i along c."]}, "run_times": {"this_property": ["r²SCAN single point with independent-particle optics (5 atoms, 768 k-points, 384-point k-mesh for the optics, 75 bands, k·p interpolation between the k-points): 30 s on 4 vCPUs (AMD EPYC)."]}}